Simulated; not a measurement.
{"formula": "Rb8Bi2Se", "space_group": "Immm", "property": "refractive index and optical absorption", "method": {"name": "r²SCAN+rVV10 by independent particles, moved to HSE06's gap, without excitons, local fields, phonons or spin–orbit coupling", "program": "dft", "known_error": "In our test on PbTe, whose gap spin–orbit coupling nearly closes, this method falsely made it a solar cell of 28% efficiency."}, "notes": ["If p, d or f levels of Bi form a band edge, spin–orbit coupling mixes them, which can shrink the spread between polarisations.", "The onsets share the error of HSE06's gap. In our tests on 56 compounds of Tl, Pb or Bi, HSE06 without spin–orbit coupling missed the measured gap by 0.5 eV on average, and was usually too wide.", "The remaining notes are on the crystal's structure and ground state.", "The ground state's two gaps alone don't show whether spin–orbit coupling has inverted the bands.", "Without spin–orbit coupling, the gap in r²SCAN+rVV10 of a compound of Pb, Bi or Po can be far wider than the real one, as it is in PbTe and Bi₂Te₃.", "With spin–orbit coupling a gap in r²SCAN+rVV10 is usually too narrow, unless the bands are inverted, so it needn't be nearer the real one than the gap without."], "caution": "Some of these results are doubtful; see the notes after them.", "structure": {"cell": {"a": 6.215, "b": 8.336, "c": 18.841}, "sites": [["Rb", "4g", 0, 0.255, 0], ["Rb", "4i", 0, 0, 0.1979], ["Rb", "8l", 0, 0.2468, 0.3585], ["Bi", "4j", 0.5, 0, 0.3236], ["Se", "2b", 0, 0.5, 0.5]], "relaxed_in": "r²SCAN+rVV10", "starting_structure": "a calculated one from the Alexandria database"}, "values": {"refractive_index_at_long_wavelengths": 2.55, "electronic_permittivity": 6.51, "refractive_index_at_589_nm": 3.06, "refractive_index_at_589_nm_by_polarisation": {"along a": 3.05, "along b": 3.23, "along c": 2.91}, "birefringence_at_long_wavelengths": 0.06, "birefringence_at_589_nm": 0.312, "abbe_number": null, "onset_of_direct_absorption_at_1_per_μm_eV": 0.81, "onset_above_band_gap_eV": 0.24, "onset_of_direct_absorption_at_10_per_μm_eV": 2.0, "direct_absorption_at_589_nm_per_μm": 15, "efficiency_of_an_ideal_solar_cell_0.5_μm_thick_by_direct_absorption_percent": 15.9}, "ground_state": {"method": "r²SCAN+rVV10", "program": "dft", "energy_above_hull_meV_per_atom": 17, "magnetic_order": "none"}, "notes_on_the_results": {"notes": ["Spin–orbit coupling takes much of HSE06's gap, so this spectrum, which lacks it, may be far from the real one.", "Every transition is moved up by 0.16 eV, which makes the least direct gap 0.66 eV, as in HSE06. The band gap in HSE06 is 0.58 eV, and without phonons nothing is absorbed between the two.", "The transition across r²SCAN+rVV10's least direct gap, at Γ, is allowed: its Kane energy 2|p|²/m is 1.06 eV, as a mean over polarisations (3.2 along a, 0.00 along b and 0.00 along c).", "Some polarisation reaches 1 per μm at 0.68 eV, and at 1.07 eV all of them do, a spread of 0.38 eV. By axis, it is first reached at 0.68 eV along a, 0.92 eV along b and 1.07 eV along c.", "Up to 8 eV, the mean ε₂, smoothed by 0.1 eV, has peaks of 5.9 at 2.5 eV, 6.9 at 3.1 eV and 2.1 at 6.9 eV.", "Light of 589 nm lies above the direct gap, so the index there is the real part of a complex one, which we haven't tested and which can change fast with the wavelength. The mean index doesn't rise from 656 nm to 486, where it is 2.78 and 2.57, so it has no Abbe number.", "Sunlight (AM1.5G) offers 63.4 mA/cm² above the band gap of 0.58 eV, of which a film 500 nm thick on a mirror, with no reflection at its front, absorbs 56.1 by direct transitions. With only the radiative loss of a perfect absorber with that gap, a film's efficiency would be 15.9%.", "Spin–orbit coupling, which is left out, narrows the least direct gap by 0.33 eV, and may move the onsets by as much. A solar cell's efficiency could be far from this one.", "Spin–orbit coupling may invert these bands, which would make this spectrum's edge false."]}, "run_times": {"this_property": ["HSE06 single point with band energies (11 atoms, 48 k-points, bands at 2 k-points): 26 s on 32 vCPUs (Intel Xeon).", "r²SCAN+rVV10 single point with independent-particle optics (11 atoms, 72 k-points, 140 bands, k·p interpolation between the k-points): 1.8 min on 4 vCPUs (Intel Xeon).", "r²SCAN+rVV10 single point with independent-particle optics (11 atoms, 72 k-points, 1 k-point for the optics, 17 empty bands): 75 s on 4 vCPUs (Intel Xeon).", "Together these used 26 vCPU-minutes."]}}